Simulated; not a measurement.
{"property": "capture of carriers at a defect's level", "host": "α-Al₂O₃", "formula": "Al2O3", "space_group": "R-3c", "defect": "Mg on a site of Al next to N on a site of O", "symbol": "Mg_Al–N_O", "level": "(+2/+1)", "method": "Every value is calculated by DFT, and not measured, in our plane-wave PAW DFT code. Each is under its method's name: the screened hybrid HSE06; DD-r²SCAN, which is r²SCAN with a share of 1/ε∞ = 0.322 of unscreened exact exchange; the middle-range hybrid HISS; or plain r²SCAN, whose gap is too narrow. The cell has 190 sites, on r²SCAN's lattice, with one mean-value k-point and smooth cutoffs centred on 510 eV (HSE06 and HISS) and 540 eV (DD-r²SCAN and r²SCAN). Each charge's start came from a search of many sites, shapes and spins in r²SCAN and HSE06, on an earlier build. HSE06 relaxed those starts. To find two states that a downhill path joins, one charge's structure is then given the other charge and relaxed. Each method relaxed both states at those spins, and followed each along the line through the minima, with closed shells kept unpolarised. Lower electronic states were searched for at both minima's structures, and not at the other points. The points take a looser SCF tolerance than the default, which moved a test's energy by under 0.2 meV. Where the carrier leaves its orbital on the defect, the difference of the two curves is extended as a straight line. Levels have Kumagai and Oba's correction (Phys. Rev. B 89, 195205), and count from that method's own band edges. The ions beyond the cell are added, as a second vibration that a point charge displaces, to the relaxation energies, Huang–Rhys factors, light, barriers and cross-sections. Cross-sections follow Alkauskas, Yan and Van de Walle (Phys. Rev. B 90, 075202), on each method's anharmonic curves. All take HSE06's electron–phonon coupling with the bands within 26 meV of the edge, uncorrected for the cell's charge, and a point charge's Sommerfeld factor at HSE06's harmonic mean mass. That analysis is by our own code. There is no spin–orbit coupling, dispersion term, vibrational entropy or narrowing of the gap by vibrations.", "lab_check": {"result": "This kind missed most of the marks that were set before it was compared with measurements. Only its levels passed. The figures are HSE06's, mostly for Si, Ge and GaN, and no gate oxide or silicon nitride was checked.", "levels": "Passed in HSE06 and DD-r²SCAN, and missed in the other two. 55 of 57 were found, and missed by 0.13 eV on average (10% of the gap), and by up to 0.67. DD-r²SCAN's missed by 0.13, HISS's by 0.18 and r²SCAN's by 0.28. Differences within a host missed by 0.14 eV, which is 90% of their mean size, though those over 0.2 eV had the right sign in 93% of pairs. The only three in oxides (Ga₂O₃ and ZnO) were all about 0.4 eV too shallow (34 to 71% of their depth). HSE06's gaps of GaN and AlN are 8% too narrow, and the other hybrids' 5 to 16% too wide. Oxides' gaps may be further off.", "relaxation_energies": "Missed. 20 were too large by 0.17 eV on average (53% of the measured mean), as an offset and not a factor, and the other hybrids' were larger still. In GaN about 0.07 eV of that comes from how the measured ones are defined. Changes within a host were good to 28%, and those over 0.1 eV had the right sign in 96% of pairs. Ten phonon energies were 37% too low, largely as they leave out the ions beyond the cell.", "light": "Missed. All 16 energies were too low, by 0.45 eV on average (17%; DD-r²SCAN's missed by 12% and HISS's by 11%) and by up to 1.3 in ZnO, though changes over 0.2 eV within a host all had the right sign. Ten widths in GaN were within 11% on average, but their order was unreliable.", "cross_sections": "Missed badly. 30 of 44 got a value. The 16 that release under three times their relaxation energy were off by a median factor of 10, and by up to 10⁵. The other 14 were off by a median factor of about 6,000, and by up to 10¹⁰ or more, nearly all too low, as were all 7 at attractive centres.", "barriers": "Missed. The cross-sections' own had a value for only 11, which missed by 0.02 eV on average, or as much as their size. Of the 16 classical barriers on the curves, 8 were under 0.1 eV, and the rest were 0.12 to 2.3 eV. So a high barrier or a small cross-section here doesn't show that the real capture is slow."}, "known_error": "A random sample, of 69 levels of 25 defects, was repeated in HSE06 in a cell about twice as large, at one k-point. In gaps over 2 eV the levels moved by 0.3% of the gap on average, the relaxation energies by 1.5% of their mean and the barriers by 5% of theirs. In narrower gaps those were 1.3%, 7% and 27%, the last mostly in a few cases. Cross-sections typically moved under twofold, but at worst by over 10⁵ (in Ge). By the later, fuller set of those repeats, about one in nine distances between the minima, and one in seven Huang–Rhys factors, moved by 10% or more. Searching 26 crossings in all coordinates changed their barriers by about 20% of their mean, and lowered 5 by over 0.1 eV. In a small cell, VASP's HSE06 repeated 172 sums of the two relaxation energies to 0.3% of their mean in the wider gaps, and to 0.5% in the narrower. In one more it ended in another electronic state, and was 55% higher. A barrier that rests on an extended curve is rough. Searching 61 defects again, with three times the random moves, found a lower state at 7 of their 183 stable charges (4%).", "definitions": "Q is the mass-weighted distance along the straight line from the higher charge's minimum (x = 0) to the lower's (x = 1). A charge's relaxation energy is its energy at the other's structure above its own minimum. Its phonon energy is from the cell's curvature along Q about that minimum, and its Huang–Rhys factor counts the phonons in its relaxation. A barrier on the curves is the least classical energy at which the two states meet, with the carrier at its band's edge. Tunnelling or a crossing off the line can make a real activation energy far lower, and a repulsive centre's field adds to it. Marcus's is (released − λ)²/4λ, for the mean relaxation energy λ, where the two are within twofold. A capture is inverted if it releases more than the final charge's relaxation energy. Light's energies are vertical ones, between the level and that band's edge. They're given where they lie in the gap and both charges keep the carrier on the defect, and don't show that it glows. A width is at half height, for a Gaussian. It takes one vibration along the line for all those in the cell, and so is narrower than they would give wherever soft and stiff ones both take part. A cross-section is for direct capture by many phonons alone, into one final structure, and is the coefficient over √(3kT/m), with the density-of-states mass. It leaves out capture through excited or hydrogen-like states, other vibrations, Auger capture and light, so a real one can be far larger. The carrier is taken to be in its band, though many oxides trap holes by themselves. A host's atom between the sites, with an empty site beside it, has sometimes just swung aside by about 1 Å, with its bonds whole. A small v is a vacancy.", "notes_with_values_in_HSE06_unless_they_name_another_method": ["Some of these results are doubtful; see the notes after them."], "band_gap_eV": {"HSE06": 8.11, "DD-r²SCAN": 10.15, "HISS": 9.45, "r²SCAN": 7.15}, "level_above_valence_band_eV": {"HSE06": 1.69, "DD-r²SCAN": 2.51, "HISS": 2.23, "r²SCAN": 0.69}, "distance_between_the_minima_u½Å": {"HSE06": 3.5, "DD-r²SCAN": 3.52, "HISS": 3.58, "r²SCAN": 3.36}, "longest_move_of_an_atom_Å": {"HSE06": 0.61, "DD-r²SCAN": 0.61, "HISS": 0.62, "r²SCAN": 0.57}, "part_of_each_relaxation_energy_from_ions_beyond_the_cell_eV": 0.39, "states": [{"charge": 2, "net_spin_μB": 0, "structure_in_HSE06": "One Mg lies on a 6-fold site of Al, with 5 O at 1.87 to 2.13 Å and 1 N at 2.13 Å. One N lies between the sites, with 2 O at 1.46 to 1.47 Å, 2 Al at 2.09 to 2.20 Å and 1 Mg at 2.13 Å. A 4-fold site of O is empty, 1.98 Å from the Mg and 1.14 Å from the N. Those two atoms are 2.13 Å apart. Of the host's other atoms, these have drawn apart: O–Al from 1.97 to 2.66 Å.", "relaxation_is_a_rough_one_from_an_extended_curve_in": "r²SCAN", "relaxation_energy_eV": {"HSE06": 2.67, "DD-r²SCAN": 3.07, "HISS": 3.17, "r²SCAN": 2.0}, "phonon_energy_meV": {"HSE06": 83, "DD-r²SCAN": 86, "HISS": 90, "r²SCAN": 76}, "Huang_Rhys_factor": {"HSE06": 31.0, "DD-r²SCAN": 35.0, "HISS": 35.0, "r²SCAN": 25.0}}, {"charge": 1, "net_spin_μB": 1, "structure_in_HSE06": "One Mg lies on a 6-fold site of Al, with 5 O at 1.85 to 2.16 Å and 1 N at 2.03 Å. One N lies 0.87 Å from a 4-fold site of O, with 1 O at 1.42 Å, 2 Al at 1.97 to 2.12 Å and 1 Mg at 2.03 Å. Those two atoms are 2.03 Å apart. Of the host's other atoms, these have drawn apart: Al–O from 1.97 to 2.57 Å.", "relaxation_energy_eV": {"HSE06": 5.03, "DD-r²SCAN": 5.51, "HISS": 5.61, "r²SCAN": 4.78}, "phonon_energy_meV": {"HSE06": 58, "DD-r²SCAN": 61, "HISS": 61, "r²SCAN": 57}, "Huang_Rhys_factor": {"HSE06": 83.0, "DD-r²SCAN": 88.0, "HISS": 90.0, "r²SCAN": 81.0}}], "electron_capture": {"reaction": "Mg_Al–N_O(+2) + e⁻ → Mg_Al–N_O(+1)", "centre": "attractive", "energy_released_eV": {"HSE06": 6.42, "DD-r²SCAN": 7.64, "HISS": 7.22, "r²SCAN": 6.46}, "barrier_rests_on_an_extended_curve_in": "HSE06, DD-r²SCAN, HISS and r²SCAN", "barrier_on_the_curves_eV": {"HSE06": "0.1 to 0.3, by where the extension begins", "DD-r²SCAN": "0.3 to 0.7, by where the extension begins", "HISS": "0.1 to 0.4, by where the extension begins", "r²SCAN": "0.2 to 0.8, by where the extension begins"}, "Marcus's_barrier_eV": {"HSE06": 0.43, "DD-r²SCAN": 0.65, "HISS": 0.45}, "emitted_light_eV": {"HSE06": 1.39, "DD-r²SCAN": 2.13, "HISS": 1.61, "r²SCAN": 1.68}, "no_cross_section": "The curves give none."}, "hole_capture": {"reaction": "Mg_Al–N_O(+1) + h⁺ → Mg_Al–N_O(+2)", "centre": "repulsive", "energy_released_eV": {"HSE06": 1.69, "DD-r²SCAN": 2.51, "HISS": 2.23, "r²SCAN": 0.69}, "Marcus's_barrier_eV": {"HSE06": 0.3, "DD-r²SCAN": 0.19, "HISS": 0.27}, "absorbed_light_that_frees_the_carrier_eV": {"HSE06": 6.73, "DD-r²SCAN": 8.02, "HISS": 7.84, "r²SCAN": 5.47}, "doubts_on_the_cross_section": "In DD-r²SCAN and HISS the curves cross close to the minimum at which the coupling was taken, where a coupling that is linear in the move vanishes, so the cross-section may be off tenfold or more, mostly by being too small.", "direct_multiphonon_cross_section_at_300_K_cm²": {"HSE06": 1.5e-21, "DD-r²SCAN": 1.7e-19, "HISS": 6.2e-21, "r²SCAN": "under 1e-24"}, "its_range_among_the_hybrids_in_decades": 2.1, "in_HSE06": {"coupling_eV_per_u½Å": 0.059, "coupling_taken_at": "Mg_Al–N_O(+1)", "Sommerfeld_factor_at_300_K": 0.0013, "coefficient_at_300_K_cm³_per_s": 1.2e-14, "cross_section_cm²": {"150 K": 9e-24, "450 K": 3e-20}, "its_activation_energy_near_300_K_eV": 0.2}}, "agreement_between_methods": {"the_level_lies": {"in the gap's lower half": "HSE06, DD-r²SCAN, HISS and r²SCAN"}, "the_electron's_capture_is": {"inverted": "HSE06, DD-r²SCAN, HISS and r²SCAN"}, "the_hole's_capture_is": {"not inverted": "HSE06, DD-r²SCAN, HISS and r²SCAN"}, "range_of_λ_among_the_hybrids_as_percent_of_its_mean": 13}, "atoms_in_HSE06": {"orbital_that_takes_the_carrier": "By Löwdin's projections at x = 0.5 and one k-point, which can make like atoms differ, it has 55% on N1 (mostly p) and 26% on O1 (mostly p), and 1% on the half of the atoms that is furthest from the defect.", "bonds_and_near_distances_that_change_most_Å_from_+2_to_+1": ["O1–N1 1.458 → 2.339", "O1–Al6 2.657 → 1.934", "O1–Al5 2.109 → 1.965", "Al2–O7 1.835 → 1.958", "Al1–N1 2.091 → 1.970", "O1–Al4 1.964 → 1.848"], "columns": "atom | place at x = 0, in Å from the defect's middle | move to x = 1, in Å | moments at x = 0 and 1, in μB | Bader charges likewise", "nearest_atoms": ["Mg1 | 0.48 -1.20 0.22 | 0.03 -0.07 0.00 | 0.00 0.04 | 1.74 1.74", "N1 | -0.01 0.87 0.34 | 0.03 -0.18 -0.26 | 0.00 0.66 | -0.44 -0.75", "O1 | -0.90 1.59 1.24 | -0.34 0.28 0.42 | 0.00 0.05 | -1.12 -1.69", "O2 | 1.02 0.48 1.30 | -0.09 0.06 -0.15 | 0.00 0.11 | -1.10 -1.06", "O3 | -0.34 -2.67 -0.60 | 0.00 -0.03 0.00 | 0.00 0.00 | -1.72 -1.72", "O4 | 2.20 -0.87 -0.62 | 0.02 -0.01 -0.01 | 0.00 0.02 | -1.71 -1.71", "O5 | 1.16 -2.33 1.69 | 0.01 -0.02 0.01 | 0.00 0.00 | -1.72 -1.72", "Al1 | 0.59 1.86 -1.40 | 0.00 -0.03 -0.02 | 0.00 0.02 | 2.58 2.57", "Al2 | -2.04 0.15 0.82 | 0.12 0.15 0.06 | 0.00 0.01 | 2.58 2.58", "O6 | -1.06 -1.09 1.69 | 0.03 0.01 0.02 | 0.00 0.00 | -1.72 -1.72", "Al3 | -2.05 0.34 -2.02 | 0.01 0.00 0.04 | 0.00 0.00 | 2.57 2.58", "O7 | -2.58 -0.92 -0.57 | 0.04 0.03 0.02 | 0.00 0.00 | -1.73 -1.73", "Al4 | 0.52 1.81 2.58 | -0.12 0.02 -0.07 | 0.00 0.01 | 2.59 2.59", "Al5 | -1.93 3.11 0.20 | 0.00 -0.01 0.09 | 0.00 0.00 | 2.59 2.59", "Al6 | -2.01 3.21 3.03 | 0.04 -0.10 -0.09 | 0.00 0.00 | 2.58 2.59"]}, "curves_in_HSE06": {"columns": "x | Q in u½Å | the cell's energy in eV above its own minimum, of Mg_Al–N_O(+2) | of Mg_Al–N_O(+1). Brackets mark a point that the curve leaves out, as one charge's electrons are changing their state there or before it, and a dash one that wasn't obtained.", "points": ["-0.39 | -1.35 | 2.669 | (7.711)", "-0.31 | -1.07 | 1.454 | (6.432)", "-0.22 | -0.77 | 0.634 | (5.533)", "-0.15 | -0.52 | 0.260 | (5.092)", "0.00 | 0.00 | 0.000 | (4.637)", "0.17 | 0.58 | 0.199 | 3.195", "0.33 | 1.17 | 0.628 | 1.887", "0.50 | 1.75 | 1.122 | 1.014", "0.67 | 2.33 | 1.585 | 0.454", "0.83 | 2.91 | 1.961 | 0.121", "1.00 | 3.50 | 2.271 | 0.000", "1.18 | 4.14 | 2.690 | 0.183", "1.33 | 4.63 | 3.233 | 0.641", "1.46 | 5.11 | (4.087) | 1.449", "1.59 | 5.55 | (5.325) | 2.662"]}, "host_crystal": {"primitive_cell_Å": ["-4.7596 0.0000 0.0000", "2.3798 -4.1219 0.0000", "-2.3798 1.3740 4.3321"], "supercell_matrix": [[-2, -3, -1], [0, 2, -1], [3, 0, -1]], "nearest_image_Å": 12.7, "means_over_directions_in_r²SCAN": {"optical_permittivity": 3.1, "static_permittivity": 10.1, "mean_longitudinal_optical_phonon_meV": 108}, "masses_of_one_band_and_valley_in_HSE06": {"electron": {"density_of_states": 0.38, "harmonic_mean": 0.38}, "hole": {"density_of_states": 2.1, "harmonic_mean": 0.9}}}, "notes_on_the_results": {"notes_with_values_in_HSE06_unless_they_name_another_method": ["In Mg_Al–N_O(+2), N has left its site.", "At the other charge's structure Mg_Al–N_O(+2) has a lower electronic state than the one whose values are given: by 0.44 eV in HSE06 (net spin 2 μB), 0.77 eV in DD-r²SCAN (net spin 2 μB) and 0.66 eV in HISS (net spin 2 μB).", "This Mg_Al–N_O(+1) lies 0.17 eV above the lowest that was found at that charge, and so is metastable. The level between the two charges' lowest states is at 1.53 eV from the valence band's edge.", "In HSE06, DD-r²SCAN, HISS and r²SCAN the carrier changes its orbital on the defect between the minima. The curves keep to one orbital, so barriers beyond that change are less sure.", "In HSE06, DD-r²SCAN and HISS an atom moves by over 0.6 Å, so one straight vibration describes the change only roughly."]}, "run_times": ["HSE06 relaxation and search for lower electronic states in our DFT code, 4 runs (190 atoms): 21 to 168 s each on one H100.", "HSE06 in our DFT code: both charges' relaxations, the points of both curves, and the searches for lower electronic states (190 atoms): 322 s on one H100.", "HSE06 relaxation of the perfect supercell, and band edges in the primitive cell, in our DFT code (190 atoms): 22 s on one H200.", "HSE06 electron–phonon couplings with the band edges in our DFT code (190 atoms): 104 s on one H100.", "DD-r²SCAN in our DFT code: both charges' relaxations, the points of both curves, and the searches for lower electronic states (190 atoms): 315 s on one H100.", "DD-r²SCAN relaxation of the perfect supercell, and band edges in the primitive cell, in our DFT code (190 atoms): 14 s on one H200.", "HISS in our DFT code: both charges' relaxations, the points of both curves, and the searches for lower electronic states (190 atoms): 352 s on one H100.", "HISS relaxation of the perfect supercell, and band edges in the primitive cell, in our DFT code (190 atoms): 28 s on one H200.", "r²SCAN in our DFT code: both charges' relaxations, the points of both curves, and the searches for lower electronic states (190 atoms): 860 s on 32 vCPUs (AMD EPYC 9755).", "r²SCAN relaxation of the perfect supercell, and band edges in the primitive cell, in our DFT code (190 atoms): 12 s on 32 vCPUs (AMD EPYC)."]}